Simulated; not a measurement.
{"formula": "Zr2FeGe", "space_group": "P2_1/m", "property": "magnetic moments under pressure", "method": {"name": "r²SCAN, from cells of slightly less and more volume with the shape and atoms relaxed, at 0 K", "program": "dft", "known_error": "In our tests of r²SCAN on three strongly magnetic metals, the net moment's fall with pressure was within 12% of the measured one in two of them, but three times too small in YFe₂, and in 29 crystals whose d ln m/d ln V was 1 or more, another meta-GGA found no magnetic order in half, and typically differed by a factor of two in the rest."}, "notes": ["The remaining notes are on the crystal's structure and ground state.", "r²SCAN puts the magnetic metals Cr, Fe and Co too low in energy beside many of their compounds, so one that has been made can seem unstable, most of all where that element is among its competing phases.", "r²SCAN can give a metal moments that are too large, or that the real one lacks, and can choose the wrong order."], "structure": {"cell": {"a": 5.481, "b": 3.973, "c": 7.102, "beta": 109.35}, "sites": [["Zr", "2e", 0.2052, 0.25, 0.4381], ["Zr", "2e", 0.2108, 0.25, 0.914], ["Fe", "2e", 0.6594, 0.25, 0.286], ["Ge", "2e", 0.6539, 0.25, 0.7896]], "relaxed_in": "r²SCAN", "starting_structure": "a guess, made by putting other elements into a known structure and scaling its cell"}, "values": {"log_moment_slope_with_log_volume": 1.34, "hydrostatic_bulk_modulus_GPa": 125}, "ground_state": {"method": "r²SCAN", "program": "dft", "energy_above_hull_meV_per_atom": 150, "magnetic_order": "antiferromagnetic"}, "notes_on_the_results": {"notes": ["With 2% less and more volume (steps of 0.02 in ln V), and the shape and atoms relaxed, in the same magnetic order, the pressure changes by +2.61 and −2.40 GPa, which is a bulk modulus of 125 GPa. Each 1% of volume changes a by 0.33%, b by 0.20% and c by 0.48%, and the angles too.", "The integral of the spin density's size, which is 0.79 μB per atom, changes by −2.70% when squeezed and by +2.68% when stretched, so d ln m/d ln V is 1.34."]}, "run_times": {"this_property": ["r²SCAN relaxation in a fixed cell, 9 runs (8 atoms, 616 k-points, spin-polarised): from 62 s (3 steps) to 2.8 min (4 steps) on 16 vCPUs (Intel Xeon), summing to 15 min."]}}